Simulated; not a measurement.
{"formula": "MgIr4ZnGa2", "space_group": "P4/mmm", "property": "relaxed structure and formation energy", "method": {"name": "r²SCAN", "program": "our DFT code", "known_error": "On alloys and other crystals with few anions or none in our tests, it missed measured formation enthalpies by 0.05 eV per atom and volumes by 1.5% on average. Its competing phases and elements may have used one too. Put on one zero, their energies agreed within 0.13 meV per atom in nine of ten, but about one magnetic run in fifty ended in another state."}, "notes": ["A learned potential took the relaxation's first steps, and DFT finished it. No distortion of lower symmetry was looked for, except any that an order of spins or orbitals brings, so the crystal may be unstable against one.", "The values with spin–orbit coupling rest on a further run, with no atom moved. All the others leave it out. In our tests on six compounds, our DFT code and VASP differed by 0.01 eV per atom on average in the coupling's effect on the formation energy.", "The hull is built from a list of measured and predicted phases of these elements, in the same method. Most of those were relaxed by a learned potential and then loosely by DFT, which in a few left the potential's cell as it was.", "In our tests the cohesive energies of 22 transition metals missed by 0.4 eV per atom on average, and a compound carries its elements' errors in proportion.", "The states at the Fermi level are averaged over about 0.1 eV.", "A label such as Ga1 counts that element's sites, in the structure's order.", "The formation energy is relative to hcp Mg, fcc Ir, hcp Zn and α-Ga.", "Our list of phases has no other structure of this formula, so none was compared."], "values": {"formation_energy_eV_per_atom": -0.466, "energy_above_hull_meV_per_atom": 0, "cohesive_energy_eV_per_atom": 5.14, "band_gap_eV": 0.0, "states_at_fermi_level_per_eV_per_atom": 0.22, "unenhanced_sommerfeld_coefficient_mJ_per_K2_per_mol_of_atoms": 0.51, "density_g_per_cm3": 14.99, "volume_Å3_per_atom": 13.82, "magnetic_order": "none", "formation_energy_with_spin_orbit_eV_per_atom": -0.436, "band_gap_with_spin_orbit_eV": 0.0, "states_at_fermi_level_with_spin_orbit_per_eV_per_atom": 0.24, "dimensions_of_bonding": 3, "is_polar": false, "nearest_neighbours_Å": {"Ir–Ga": 2.6, "Ir–Zn": 2.6, "Mg–Ir": 2.64}, "neighbours": {"Mg": "8 Ir at 2.64 Å and 6 Ga (4 at 3.02 and 2 at 3.03 Å)", "Ir": "2 Zn at 2.60 Å, 4 Ga (2 at 2.60 and 2 at 2.64 Å), 2 Mg at 2.64 Å and 6 Ir (1 at 2.96, 4 at 3.02 and 1 at 3.09 Å)", "Zn": "8 Ir at 2.60 Å and 6 Ga (4 at 3.02 and 2 at 3.03 Å)", "Ga1": "8 Ir at 2.60 Å, 4 Zn at 3.02 Å and 2 Mg at 3.03 Å", "Ga2": "8 Ir at 2.64 Å, 4 Mg at 3.02 Å and 2 Zn at 3.03 Å"}, "lowest_mixture_of_other_formulas": [{"formula": "MgIr2Ga", "space_group": "Fm-3m", "share_of_atoms": 0.5, "formation_energy_eV_per_atom": -0.51, "structure_is_from": "the Materials Project"}, {"formula": "Ir2ZnGa", "space_group": "Fm-3m", "share_of_atoms": 0.5, "formation_energy_eV_per_atom": -0.406, "structure_is_from": "the Materials Project"}], "energy_above_that_mixture_meV_per_atom": -8}, "structure": {"cell": {"a": 4.275, "c": 6.05}, "sites": [["Mg", "1a", 0, 0, 0], ["Ir", "4i", 0, 0.5, 0.2553], ["Zn", "1d", 0.5, 0.5, 0.5], ["Ga", "1b", 0, 0, 0.5], ["Ga", "1c", 0.5, 0.5, 0]], "relaxed_in": "r²SCAN", "before_relaxation": {"source": "a calculated one from the Open Quantum Materials Database", "space_group": "P4/mmm", "cell": {"a": 4.315, "c": 6.103}, "sites": [["Mg", "1a", 0, 0, 0], ["Ir", "4i", 0, 0.5, 0.255], ["Zn", "1d", 0.5, 0.5, 0.5], ["Ga", "1b", 0, 0, 0.5], ["Ga", "1c", 0.5, 0.5, 0]]}}, "notes_on_the_results": {"notes": ["The relaxed crystal is itself among the listed phases, one from OQMD.", "No lower state came from starting with parallel spins."]}, "run_times": {"relaxation_and_ground_state": ["The learned potential PET-MAD, first guess at the structure, which DFT may not use (8 atoms): 19 s on 4 vCPUs (AMD EPYC).", "Our DFT code, r²SCAN single point, 5 runs (8 atoms): from 8 s (256 k-points, light settings) to 19 s (768 k-points) on 4 vCPUs (AMD EPYC), summing to 63 s.", "Our DFT code, r²SCAN relaxation (8 atoms, 360 k-points, 5 steps): 17 s on 4 vCPUs (AMD EPYC).", "Our DFT code, r²SCAN single point with band energies (8 atoms, 392 k-points, bands at 193 k-points): 18 s on 4 vCPUs (AMD EPYC).", "Our DFT code, r²SCAN single point with density of states (8 atoms, 245 k-points, 1,960-point k-mesh for the density of states): 13 s on 4 vCPUs (AMD EPYC).", "Our DFT code, r²SCAN+SOC single point with density of states (8 atoms, 245 k-points, 1,960-point k-mesh for the density of states): 18 s on 16 vCPUs (AMD EPYC).", "Together these used 13 vCPU-minutes."]}}